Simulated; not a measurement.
{"formula": "BeCN2", "space_group": "I-4m2", "property": "lattice thermal conductivity", "of": {"temperature_K": 300}, "method": {"name": "the phonons' Boltzmann equation with three-phonon, four-phonon and isotope scattering, and wave-like tunnelling between branches, on forces from r²SCAN", "program": "The DFT code, phono3py 4.13 and FourPhonon 1.3, with our own scripts for the force constants", "known_error": "In our test of r²SCAN near 300 K on 44 crystals that are bonded in three dimensions, it lay typically 13% above single crystals' measured values and 50% above polycrystals', and one in ten was off by a factor of 2."}, "notes": ["The conductivity is a mean over directions, for the perfect lattice as it is at 0 K, whether or not that survives to this temperature.", "The force constants were fitted to the forces in 128 randomly displaced supercells, with Born charges found by perturbation theory with r²SCAN.", "The strongest bonds set the cubic forces' share, which says little of a loosely held atom.", "The carriers' medians are weighted by the heat that each mode carries, and that of the free path needn't be the product of the other two. These medians follow whichever modes still carry the heat, so more scattering can raise them.", "Branches are counted from the lowest at each wavevector.", "The phonons' mesh has 4,046 wavevectors, and a listed mode's share of the heat is that of all its equivalent wavevectors together. The modes nearest Γ also stand for the longer waves that the mesh misses, so their shares, and those of the lowest frequencies, depend on the mesh.", "Tunnelling between branches is in the conductivity, and is left out of the shares of the heat and of the medians.", "The grains' walls are taken to scatter every phonon. The values by axis within one grain include tunnelling.", "The crystal is taken as perfectly ordered, and any mixing of its elements on one kind of site, as in a solid solution, would usually lower the conductivity, and greatly if their masses differ widely.", "Wavevectors q are in the reciprocal axes of the conventional cell.", "The remaining notes are on the crystal's structure and ground state.", "The gap in r²SCAN is typically 20 to 30% too narrow, by our tests."], "caution": "The crystal's structure or ground state is in some doubt; see the notes after the results.", "values": {"conductivity_W_per_m_K": 59, "conductivity_by_axis_W_per_m_K": {"a": 63, "b": 63, "c": 50}, "isotopically_pure_conductivity_W_per_m_K": 59, "conductivity_in_100_nm_grains_W_per_m_K": 38, "conductivity_by_axis_within_one_100_nm_grain_W_per_m_K": {"a": 42, "b": 42, "c": 30}, "frequency_below_which_heat_is_carried_in_100_nm_grains_cm-1": {"50%": 202, "90%": 361}, "percent_of_heat_by_the_lowest_three_branches_in_100_nm_grains": 87, "lattice_thermal_diffusivity_mm2_per_s": 25, "isochoric_heat_capacity_MJ_per_m3_K": 2.36, "heat_carriers": {"median_free_path_nm": 38, "median_speed_km_per_s": 6.0, "median_lifetime_ps": 6.6, "percent_of_heat_capacity_that_carries_half_the_heat": 6.7}, "frequency_below_which_heat_is_carried_cm-1": {"50%": 166, "90%": 334}, "percent_of_heat_by_frequency_cm-1": {"0 to 100": 29, "100 to 150": 15, "150 to 200": 16, "200 to 250": 15, "250 to 300": 10, "300 to 350": 6, "350 to 400": 5, "over 400": 4}, "percent_of_heat_by_branch": {"1": 37, "2": 31, "3": 23, "4": 4, "5": 3, "6": 0, "7 to 12": 1}, "modes_that_carry_the_most_heat": [{"branch": 3, "at": "q = (1/17, 0, 1/7)", "equivalent_wavevectors": 8, "frequency_cm-1": 88, "speed_km_per_s": 12, "lifetime_ps": 27, "percent_of_heat": 2.4}, {"branch": 3, "at": "q = (1/17, 1/17, 1/7)", "equivalent_wavevectors": 8, "frequency_cm-1": 94, "speed_km_per_s": 11, "lifetime_ps": 28, "percent_of_heat": 1.8}, {"branch": 3, "at": "q = (1/17, 0, 0)", "equivalent_wavevectors": 4, "frequency_cm-1": 66, "speed_km_per_s": 9.9, "lifetime_ps": 46, "percent_of_heat": 1.8}, {"branch": 3, "at": "q = (1/17, 1/17, 0)", "equivalent_wavevectors": 4, "frequency_cm-1": 75, "speed_km_per_s": 7.9, "lifetime_ps": 55, "percent_of_heat": 1.1}, {"branch": 3, "at": "q = (0, 0, 1/7)", "equivalent_wavevectors": 2, "frequency_cm-1": 81, "speed_km_per_s": 14, "lifetime_ps": 33, "percent_of_heat": 1.1}, {"branch": 2, "at": "q = (2/17, 0, 1/7)", "equivalent_wavevectors": 8, "frequency_cm-1": 80, "speed_km_per_s": 10, "lifetime_ps": 19, "percent_of_heat": 1.0}, {"branch": 1, "at": "q = (3/17, 2/17, 1/7)", "equivalent_wavevectors": 16, "frequency_cm-1": 95, "speed_km_per_s": 8.3, "lifetime_ps": 15, "percent_of_heat": 0.9}, {"branch": 1, "at": "q = (2/17, 1/17, 2/7)", "equivalent_wavevectors": 16, "frequency_cm-1": 81, "speed_km_per_s": 7.6, "lifetime_ps": 17, "percent_of_heat": 0.9}], "heat_capacity_weighted_anharmonic_linewidth_percent_of_frequency": 0.64, "cubic_forces_at_classical_thermal_displacements_percent_of_harmonic": 14, "four_phonon_percent_of_heat_carrying_phonons_scattering": 15, "tunnelling_percent_of_conductivity": 1}, "structure": {"cell": {"a": 2.97, "c": 8.571}, "sites": [["Be", "2a", 0, 0, 0], ["C", "2c", 0, 0.5, 0.25], ["N", "4f", 0, 0.5, 0.1076]], "relaxed_in": "r²SCAN", "starting_structure": "a calculated one from the Alexandria database"}, "ground_state": {"method": "r²SCAN", "program": "dft", "energy_above_hull_meV_per_atom": 57, "magnetic_order": "none"}, "notes_on_the_results": {"notes": ["The conductivity would be 25% higher without four-phonon scattering, and 6% lower in the relaxation-time approximation.", "Our own correction for the longest sound waves, which phono3py's mesh samples poorly, gives 5% of the conductivity.", "By the fitted force constants, the lowest optical mode at Γ is 368 cm⁻¹, moving the atoms mostly perpendicular to c, with 94% of its kinetic energy on N; and the lowest mode of the waves that double the cell, at the zone-boundary point q = (0, 0, 1), is 77 cm⁻¹, moving the atoms mostly perpendicular to c, with 73% of its kinetic energy on N and 25% on Be. A mode can be low because its atoms are heavy, so these shares needn't show which atom is held most loosely.", "A separate calculation of its harmonic spectrum, by frozen waves, found no imaginary mode at its own wavevectors.", "The remaining notes are on the crystal's structure and ground state.", "The crystal lies 57 meV per atom above another structure of this formula, one from our own calculations in space group Cmc2_1."]}, "run_times": {"this_property": ["Drawing of randomly displaced supercells: 1 s on 4 vCPUs (AMD EPYC).", "r²SCAN single point, 132 runs: from 4 s (16 atoms, 12 k-points) to 13 s (28 atoms, 20 k-points) on 4 vCPUs, summing to 16 min.", "r²SCAN DFPT permittivity and Born charges with their ground state (4 atoms, 243 k-points, further k-points of its own for the field's response): 7 s on 4 vCPUs (AMD EPYC).", "phono3py and FourPhonon, phonon Boltzmann transport with three-phonon scattering and randomly sampled four-phonon processes, after a fit of force constants to given forces (4 atoms, 4,046 three-phonon q-points): 2.8 min on 16 vCPUs (AMD EPYC).", "Together these used 1.8 vCPU-hours."]}}